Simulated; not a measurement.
{"formula": "V2Rh2Pd", "space_group": "P4/mbm", "property": "Bader charges", "method": {"name": "r²SCAN, with Bader's analysis of the density", "program": "our DFT code", "known_error": "In our tests on over 100 crystals, our DFT code's and VASP's mean charges of an element differed by 0.01 e in the median, and by about 0.3 e at most, in perchlorates, where our DFT code's match a calculation with all the electrons."}, "notes": ["A Bader charge is not an oxidation state: in a salt it's usually smaller, and in an alloy it also counts how the atoms share the space.", "Our own script averages the atoms' charges, and gives any maximum of the density on a bond between two like atoms of a non-metal or metalloid to those atoms.", "Electrons between the atoms, as in an electride, count as an atom's unless the density has a maximum there."], "caution": "The crystal's structure or ground state is in some doubt; see the notes after the results.", "values": {"mean_charges_e": {"V": 1.2, "Rh": -0.99, "Pd": -0.42}, "mean_basin_volumes_Å3": {"V": 9.6, "Rh": 17.0, "Pd": 17.7}}, "structure": {"cell": {"a": 7.145, "c": 2.781}, "sites": [["V", "4g", 0.165, 0.665, 0], ["Rh", "4h", 0.3661, 0.8661, 0.5], ["Pd", "2b", 0, 0, 0.5]], "relaxed_in": "r²SCAN", "starting_structure": "a calculated one from the Alexandria database"}, "ground_state": {"method": "r²SCAN", "program": "our DFT code", "energy_above_hull_meV_per_atom": 104, "magnetic_order": "antiferromagnetic", "kind_of_order_is_decided_in_this_method": false}, "notes_on_the_results": {"notes": ["The remaining notes are on the crystal's structure and ground state.", "The magnetic order is undecided, since the lowest states are too close to rank with confidence. Only some starts reach its moments, and DFT often gives such a metal moments that the real one lacks, so this one's may not be real."]}, "run_times": {"this_property": ["Our DFT code, r²SCAN single point with Bader charges (20 atoms, 324 k-points, spin-polarised): 6.8 min on 16 vCPUs (Intel Xeon)."]}}